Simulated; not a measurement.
{"step": "Ni(CH3N(CH2)CH2CH2N(CH3)CH3)* → Ni* + CH3N(CH2)CH2CH2N(CH3)CH3*", "face": "NiAl(100)", "about": "Part of a network of reactions for the thermal atomic layer deposition of NiAl on itself. The slab was cut from the crystal at rev-vdW-DF2's lattice (a = 2.881 Å), and is 8.6 Å thick, with its lowest 57% of atoms held and Al outermost. In rev-vdW-DF2 its surface energy is 26% above that of the lowest face that was tried, (110), at chemical potentials midway between those of the film's equilibria with its two neighbouring solids. In rev-vdW-DF2's tests of this slab with Cl, CO and an adatom, a finer k-mesh than the energies' moved an energy of adsorption by up to 0.02 eV (1.4%), a wider cell (where the site was the same) by 0.007 eV (0.4%), and more held layers by 0.03 eV (1.9%), where the percentages are of those energies' mean size.", "method": "Plane-wave PAW DFT in our DFT code. rev-vdW-DF2 made the structures and vibrations, from starts that learned potentials proposed, and r²SCAN+rVV10, optB88-vdW and RPBE are single points on those structures. optB88-vdW is close kin to rev-vdW-DF2, so their agreement shows little, and RPBE has no dispersion, so it binds large fragments too weakly. A star marks what is adsorbed. Each fragment is alone in its cell on a clean face, where a film that grows is crowded and rough. Energies are electronic, with no zero-point energy unless they say so. The slab is Al48Ni36, with its lowest 48 atoms held, in a cell of 1.00 nm² by 27.5 Å, with a dipole correction. Its k-mesh is 2×2 shifted for structures and 3×3 shifted for energies, which are extrapolated from a Gaussian smearing of 0.2 eV. Each energy had a search for lower electronic states. rev-vdW-DF2's also tested for a magnet, and the other methods have spin only where it found one. Wavenumbers are with the slab held still, so by the reduced mass the stretch of a bond to one of its atoms is too low, by up to about half where that atom is much the lighter. Reactants and products are each at their lowest found, and apart, from runs that aren't among those timed here. Atoms count as bonded within 1.22 times the sum of their covalent radii plus 0.1 Å, and hollows of different stacking aren't told apart.", "search": "The learned potential PET-MAD began 64 scans, and refined the lowest, which it also tried at 24 other places. Another learned potential climbed from 32 copies of the lowest tops. A second search began from a low pose of Ni(CH3N(CH2)CH2CH2N(CH3)CH3)* that DFT had relaxed. DFT tried 3 of the lowest paths, and a lower one may exist. Moves between sites and conformers are taken to be faster than the step. One calculator jumped between all these structures, which is the likely cause of any warning on its trajectory's energy.", "known_errors": ["Against 15 barriers of small molecules on Ru, Rh, Ir and NiAl, derived from measurements (three are those of functionals that match molecular beams, one of them RPBE), the mean absolute error was 0.41 eV (46% of the mean size) in rev-vdW-DF2, 0.50 (55%) in r²SCAN+rVV10, 0.35 (39%) in optB88-vdW and 0.16 (18%) in RPBE. On average rev-vdW-DF2 put the 7 from the gas 0.56 eV (77%) too low, the 5 splittings on the surface 0.29 eV (31%) too low and the 3 recombinations 0.28 eV (22%) too high. In rev-vdW-DF2, 29 differences between them of over 0.2 eV (0.87 on average) were 58% off, and 86% had the right sign. So rev-vdW-DF2 missed our pass mark (0.2 eV and 25%, with differences under 50% off and 85% right in sign). RPBE met it. Trends between faces are barely tested. No measured case had a halogen, a precursor or a large ligand, or was on Mo or a silicide.", "In all 26 whole reactions that were checked against tabulated enthalpies (of metal halides, carbonyls and RuO₄), all four methods put the way from the gaseous precursor to the film too far uphill, by a mean 1.6 to 1.9 eV a molecule (47% to 57% of the mean size). Their spread doesn't show this error, and how it's shared among the steps is unknown.", "A random 162 steps were searched again on PET-MAD alone, about three times as hard and from another seed. In rev-vdW-DF2 its top was over 0.1 eV lower (about 14% of a typical barrier) in 24, and that much higher in 11. Only 10 of the lower ones were converged saddles that lead to the products, and those were at most 0.5 eV lower.", "As a test of the program alone, VASP made r²SCAN+rVV10 single points on the same structures for 1099 steps of smaller fragments without spin. Its barriers differed from our DFT code's by a mean 0.004 eV (0.6% of their mean size), and by at most 0.03."], "outcome": "On the lowest proposed path DFT found no saddle, and its start relaxed straight to the products. The top is no stationary point: DFT relaxed it with its reacting coordinates held where PET-MAD's path was highest, and with springs on any other bond within the adsorbate that was about to part.", "top_above_the_reactants_eV": {"r²SCAN+rVV10": 0.87, "optB88-vdW": 0.68, "RPBE": 0.65}, "reaction_energy_eV": {"rev-vdW-DF2": 0.33, "r²SCAN+rVV10": 0.51, "optB88-vdW": 0.3, "RPBE": 0.32, "range": "0.21 eV, 58% of their mean size (0.21 eV without RPBE)", "signs": "agree"}, "rates": {"about": "By transition-state theory, at kT/h over the highest in free energy of the top and the two sides, with no tunnelling, diffusion or count of equivalent paths. Where two fragments meet, a constant is per site, and is to be multiplied by both coverages. The adsorbate's atoms vibrate harmonically on a rigid slab, with imaginary modes and those under 50 cm⁻¹ raised to that, which understates the entropy of what is loosely bound.", "°C": [200, 300, 400], "forward": {"rev-vdW-DF2_zero_point_change_to_the_top_eV": -0.05, "rev-vdW-DF2_prefactor_over_the_top_at_300_°C_per_s": "8.7e+12", "log10_rate_constant_per_s": {"rev-vdW-DF2": [5.8, 7.1, 8.0], "r²SCAN+rVV10": [4.2, 5.8, 6.9], "optB88-vdW": [6.2, 7.4, 8.2], "RPBE": [6.5, 7.7, 8.5], "range": [2.3, 1.9, 1.6], "range_without_RPBE": [2.0, 1.6, 1.3]}}, "backward": {"rev-vdW-DF2_zero_point_change_to_the_top_eV": -0.03, "rev-vdW-DF2_prefactor_over_the_top_at_300_°C_per_s": "1.1e+13", "log10_rate_constant_per_s": {"rev-vdW-DF2": [9.2, 9.9, 10.4], "r²SCAN+rVV10": [9.6, 10.2, 10.6], "optB88-vdW": [9.2, 9.9, 10.4], "RPBE": [9.7, 10.3, 10.8], "range": [0.5, 0.4, 0.4], "range_without_RPBE": [0.4, 0.3, 0.2]}}}, "in_rev-vdW-DF2": {"apart": {"Ni(CH3N(CH2)CH2CH2N(CH3)CH3)*": "Ni to 4 Al and 1 Ni; C to 1 Al; N to 1 Al", "Ni*": "Ni to 4 Al", "CH3N(CH2)CH2CH2N(CH3)CH3*": "C to 1 Al; N to 1 Al (×2)"}, "along_the_path": {"top": {"eV_against_the_top_on_the_structures_mesh": 0.0, "parting_Ni1–C17_Å": 2.92, "bonded": "Ni to 4 Al; C to 1 Al; N to 1 Al"}, "after": {"eV_against_the_top_on_the_structures_mesh": -0.42, "parting_Ni1–C17_Å": 3.88, "bonded": "Ni to 4 Al; C to 1 Al; N to 1 Al (×2)"}}, "at_the_top": {"bonds_to_the_slab_Å": {"Ni1–Al(s)": [2.35, 2.36, 2.37, 2.37], "C2–Al(s)": [2.04], "N5–Al(s)": [2.15]}, "own_bonds_Å": {"C2–N5": 1.53, "N5–C6": 1.49, "N5–C10": 1.49, "C10–C13": 1.53, "C13–N16": 1.46, "N16–C17": 1.46, "N16–C21": 1.46}, "bader_charge_e": -2.67, "bader_charges_e": {"Ni1": -1.72, "C2": -0.37, "N5": -1.1, "C6": 0.28, "C10": 0.27, "C13": 0.32, "N16": -0.97, "C17": 0.31, "C21": 0.31}, "work_function_eV": {"clean": 4.22, "with_it": 3.17}, "largest_move_of_a_slab_atom_Å": 0.17, "wavenumbers_cm-1": "27 77 87 108 129 148 158 162 166 176 197 254 265 276 282 305 349 358 386 444 485 498 582 592 793 803 857 920 1002 1021 1031 1038 1059 1079 1106 1115 1137 1153 1172 1234 1246 1264 1299 1332 1372 1384 1388 1402 1405 1413 1419 1426 1429 1430 1438 1441 1447 2778 2809 2826 2834 2857 2882 2907 2918 2925 2945 2974 2977 2997 3011 3018", "structure_Å": "Ni1 0.00 0.00 1.30; C2 1.86 4.30 2.02; H3 2.23 5.29 2.32; H4 1.09 4.01 2.75; N5 3.03 3.32 2.16; C6 4.11 3.94 2.97; H7 4.98 3.27 3.02; H8 4.43 4.88 2.50; H9 3.74 4.15 3.99; C10 2.52 2.13 2.88; H11 1.71 1.72 2.25; H12 2.04 2.48 3.82; C13 3.56 1.05 3.18; H14 4.44 1.19 2.53; H15 3.91 1.14 4.23; N16 3.05 -0.30 2.92; C17 1.77 -0.59 3.55; H18 1.80 -0.47 4.66; H19 0.97 0.08 3.17; H20 1.48 -1.62 3.32; C21 4.05 -1.28 3.34; H22 5.01 -1.07 2.85; H23 3.72 -2.29 3.05; H24 4.21 -1.27 4.44; Al(s) 0.40 -1.97 0.06; Al(s) -0.41 1.97 0.07; Al(s) 1.95 0.37 -0.01; Al(s) -1.97 -0.36 0.07; Al(s) 1.19 4.43 0.10; Al(s) 3.58 2.89 0.13"}}, "run_times": ["a search for a fragment's poses with the learned potential PET-MAD (108 atoms): 647 s on 16 vCPUs (AMD EPYC).", "a search for a step's saddles with the learned potential PET-MAD, 2 runs (108 atoms): 3,211 to 5,455 s each on 16 vCPUs (AMD EPYC, Intel Xeon).", "rev-vdW-DF2 search for a saddle and its ends in our DFT code, with the learned potential PET-MAD choosing the steps, 3 runs (108 atoms): 699 to 1,979 s each on 16 vCPUs (Intel Xeon).", "rev-vdW-DF2 relaxation of a slab in our DFT code (84 atoms): 53 s on 16 vCPUs (Intel Xeon).", "rev-vdW-DF2 single point on a slab in our DFT code, with a search for lower electronic states, 3 runs (84 to 108 atoms): 37 to 586 s each on 16 vCPUs (AMD EPYC, Intel Xeon).", "r²SCAN+rVV10 single point on a slab in our DFT code, with a search for lower electronic states, 2 runs (84 to 108 atoms): 130 to 280 s each on 16 vCPUs (AMD EPYC, Intel Xeon).", "optB88-vdW single point on a slab in our DFT code, with a search for lower electronic states, 2 runs (84 to 108 atoms): 73 to 96 s each on 16 vCPUs (AMD EPYC, Intel Xeon).", "RPBE single point on a slab in our DFT code, with a search for lower electronic states, 2 runs (84 to 108 atoms): 44 to 55 s each on 16 vCPUs (Intel Xeon).", "searches for saddles and their ends with a learned potential, and not DFT (108 atoms): 20 s on one shared H100.", "rev-vdW-DF2 force constants of an adsorbate by finite differences in our DFT code, 4 runs (108 atoms): 476 to 831 s each on 16 vCPUs (AMD EPYC, Intel Xeon)."]}